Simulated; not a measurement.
{"formula": "Ag2Se", "space_group": "P2_12_12_1", "property": "Seebeck coefficient against doping and temperature", "of": {"carriers": "holes"}, "method": {"name": "Boltzmann equation at a constant relaxation time, on HSE06's bands with spin–orbit coupling, as our own script fitted them to its levels and r²SCAN's", "program": "The DFT code and BoltzTraP2 26.3.1", "known_error": "In our tests on five undoped semimetals at 300 K, it had the wrong sign in two, and missed the measured coefficients by 8 to 79 μV/K, while it gave another, Fe₂VAl, a false gap of about 1 eV. In later tests with the DFT code on ScAs and WSi₂, whose bands overlap by over 1 eV, it had the right signs, and missed their small coefficients by up to 7 μV/K. In our tests on 16 doped crystals with gaps under 1 eV in r²SCAN, it missed 66 measured coefficients by 20 μV/K in the median, and nine in ten by under 70."}, "notes": ["BoltzTraP2 interpolated the bands from 250 k-points that symmetry leaves distinct, and misses further points near the edges by about 2 meV.", "Each mass is that of one parabolic band with as many holes and the same conductivity or Seebeck coefficient. Those are of the holes alone, and count the undoped crystal's own among them.", "The values without an axis are for grains of all orientations side by side.", "While one sign of carrier conducts, the coefficient depends on how the relaxation time changes with energy, and not on its length. The second set of values has scattering in proportion to the density of states, which in doped crystals missed measurements by more, nearly always falling short, and sometimes had the wrong sign. Among undoped semimetals it had the measured sign in CoSi, NbP, NbAs, TaAs and ScAs, but on r²SCAN's bands not in Fe₂VAl.", "Doping only moves the Fermi level in the static crystal's bands, which is crude at 10²¹ per cm³. Phonon drag and polarons are left out, and whether the crystal can be so doped or so heated isn't calculated.", "The remaining notes are on the crystal's structure and ground state.", "r²SCAN puts Cu's and Ag's filled d levels too high, so such a compound's gap is typically 0.6 to 1.1 eV too narrow, and can close."], "caution": "Some of these results are doubtful; see the notes after them.", "values": {"net_doping_per_cm3": [1e+18, 1e+19, 1e+20, 1e+21], "seebeck_coefficient_microvolt_per_K": {"300 K": [-47, 22, 104, 54], "600 K": [-43, -22, 131, 106], "900 K": [-40, -28, 94, 142]}, "seebeck_coefficient_with_scattering_by_density_of_states_microvolt_per_K": {"300 K": [-140, -164, -26, -5], "600 K": [-88, -105, -162, -13], "900 K": [-64, -71, -126, -94]}, "seebeck_coefficient_by_axis_microvolt_per_K": {"a": {"300 K": [61, 139, 108, 48], "600 K": [28, 70, 163, 87], "900 K": [9, 31, 156, 121]}, "b": {"300 K": [-100, -65, 136, 71], "600 K": [-68, -54, 136, 133], "900 K": [-50, -41, 90, 165]}, "c": {"300 K": [-68, -22, 65, 34], "600 K": [-67, -59, 63, 96], "900 K": [-65, -61, 16, 142]}}, "conductivity_over_relaxation_time_1e18_per_ohm_m_s": {"300 K": [1.6, 1.5, 4.3, 26], "600 K": [3.7, 3.4, 4.4, 25], "900 K": [5.8, 5.5, 5.5, 24]}, "conductivity_over_relaxation_time_by_axis_1e18_per_ohm_m_s": {"a": {"300 K": [1.2, 1.5, 7.3, 36], "600 K": [2.8, 2.8, 6.3, 34], "900 K": [4.5, 4.5, 6.2, 30]}, "b": {"300 K": [1.7, 1.3, 2.6, 28], "600 K": [4.1, 3.6, 3.7, 29], "900 K": [6.7, 6.3, 5.7, 28]}, "c": {"300 K": [1.9, 1.7, 3.0, 14], "600 K": [4.1, 3.7, 3.3, 13], "900 K": [6.2, 5.8, 4.6, 13]}}, "undoped_seebeck_coefficient_microvolt_per_K": {"300 K": -54, "600 K": -45, "900 K": -41}, "undoped_seebeck_coefficient_with_scattering_by_density_of_states_microvolt_per_K": {"300 K": -136, "600 K": -86, "900 K": -63}, "undoped_seebeck_coefficient_by_axis_microvolt_per_K": {"a": {"300 K": 47, "600 K": 24, "900 K": 6}, "b": {"300 K": -102, "600 K": -68, "900 K": -51}, "c": {"300 K": -73, "600 K": -67, "900 K": -65}}, "undoped_conductivity_over_relaxation_time_1e18_per_ohm_m_s": {"300 K": 1.7, "600 K": 3.7, "900 K": 5.8}, "undoped_conductivity_over_relaxation_time_by_axis_1e18_per_ohm_m_s": {"a": {"300 K": 1.2, "600 K": 2.8, "900 K": 4.5}, "b": {"300 K": 1.8, "600 K": 4.2, "900 K": 6.7}, "c": {"300 K": 2.0, "600 K": 4.1, "900 K": 6.2}}, "undoped_carriers_of_each_sign_per_cm3": {"300 K": 5.9e+18, "600 K": 1.4e+19, "900 K": 2.6e+19}, "fermi_level_below_the_valence_band_top_eV": {"300 K": [-0.03, -0.01, 0.07, 0.26], "600 K": [-0.08, -0.06, 0.03, 0.24], "900 K": [-0.15, -0.13, -0.03, 0.2]}, "conductivity_mass_in_electron_masses": {"300 K": [0.52, 0.53, 0.67, 1.1], "600 K": [0.72, 0.72, 0.79, 1.1], "900 K": [0.91, 0.91, 0.95, 1.2]}, "seebeck_mass_in_electron_masses": {"300 K": [0.8, 0.81, 0.88, 1.8], "600 K": [1.0, 1.0, 1.1, 1.9], "900 K": [1.4, 1.4, 1.4, 2.0]}, "highest_power_factor_over_relaxation_time_1e10_W_per_m_K2_s": {"300 K": 7.6, "600 K": 28, "900 K": 48}, "doping_at_that_power_factor_per_cm3": {"300 K": 1e+21, "600 K": 1e+21, "900 K": 1e+21}, "seebeck_coefficient_at_that_power_factor_microvolt_per_K": {"300 K": 54, "600 K": 106, "900 K": 142}, "with_a_coefficient_of_at_least_100_microvolt_per_K": {"highest_power_factor_over_relaxation_time_1e10_W_per_m_K2_s": {"300 K": 4.7}, "doping_at_that_power_factor_per_cm3": {"300 K": 1e+20}, "seebeck_coefficient_at_that_power_factor_microvolt_per_K": {"300 K": 100}}, "overlap_of_these_bands_eV": 0.01}, "structure": {"cell": {"a": 4.441, "b": 7.067, "c": 7.691}, "sites": [["Ag", "4a", 0.0204, 0.2313, 0.3757], ["Ag", "4a", 0.1861, 0.6181, 0.5564], ["Se", "4a", 0.1209, 0.9931, 0.6618]], "relaxed_in": "r²SCAN", "starting_structure": "a measured one from the Crystallography Open Database"}, "ground_state": {"method": "r²SCAN", "program": "dft", "energy_above_hull_meV_per_atom": 0, "magnetic_order": "none"}, "notes_on_the_results": {"notes": ["The bands are r²SCAN's, corrected by a fit to HSE06's own levels at 51 k-points. Near the edges the fit misses a point that is left out of it by about 10 meV, on average.", "The bands have next to no gap or overlap, against an overlap of 0.08 eV in r²SCAN with spin–orbit coupling. A narrow gap or an overlap can change much with the method, and these results with it. HSE06 was made self-consistent on a thin k-mesh, which can widen a narrow gap by about 0.05 eV.", "Within 0.3 eV of their top, the valence bands have maxima at a point near k = (0, 0.02, 0.06) (2 valleys) and at a point near k = (0.31, 0.33, 0) (4 valleys, in one spin–orbit branch, 0.28 eV lower). Here k is in the reciprocal axes of the conventional cell. Near the valence band's top the fit misses one of HSE06's own levels by 36 meV, so a valley there may be only the fit's, and the holes' masses and coefficients may be well off. Valleys with a barrier of under 15 meV between them count as one. Where the coupling parts the spins, a valley that is named for a point may lie beside it.", "If the real crystal has a gap, even HSE06 may leave it too narrow or closed, since the structure was relaxed without one, which can move the bonds that set it.", "The undoped crystal's own electrons and holes change the coefficient by 10 μV/K or more up to 10¹⁹ per cm³ at 300 K, up to 10²⁰ at 600 K and up to 10²⁰ at 900 K, and the second set's often at heavier doping and lower temperature too. Those values, of which some even have their sign reversed, hang on the overlap, and on giving electrons and holes the same relaxation time.", "The undoped values hang on the overlap, and the coefficient above all on the assumption that electrons and holes have the same relaxation time.", "The highest power factor is sought among the dopings of 10¹⁷ to 10²¹ per cm³ that give the coefficient the carriers' own sign, and leave the Fermi level within 0.5 eV of the overlap. At 300, 600 and 900 K it is still rising at one of those limits. At 300 K its coefficient is under 100 μV/K in size, so the carriers' own conduction of heat would leave a poor thermoelectric."]}, "run_times": {"this_property": ["r²SCAN+SOC single point with band energies, 9 runs (12 atoms, 224 k-points): from 43 s (bands at 9 k-points) to 77 s (bands at 54 k-points) on 16 vCPUs (AMD EPYC), summing to 8.4 min.", "Gaussian-process model of a hybrid's correction to the bands, 4 runs: 2 s each on 4 vCPUs (AMD EPYC), summing to 8 s.", "HSE06+SOC single point with band energies, 6 runs (12 atoms, 16 k-points, light settings): from 93 s to 1.9 min (both of those: bands at 6 k-points) on 32 vCPUs (AMD EPYC), summing to 11 min.", "BoltzTraP2, band interpolation and Boltzmann transport (12 atoms, 14 bands, 250 irreducible k-points): 12 s on 4 vCPUs (AMD EPYC).", "BoltzTraP2, band interpolation and search for valleys (12 atoms, 14 bands, 250 irreducible k-points): 9 s on 4 vCPUs (AMD EPYC).", "Together these used 8.1 vCPU-hours."]}}